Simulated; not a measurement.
{"material": "amorphous SiO₂/largely crystalline HfO₂ with an oxide layer of 75% Tc and 25% Te", "family": "dipole layers between amorphous silica and largely crystalline hafnia", "design": {"dopant": "Te", "codopant": "Tc", "share": 75}, "added_cations_1e14_per_cm2": {"Tc": 5.44, "Te": 1.81}, "method": "Learned potentials made this structure. NEP89 quenched the two films, and PET-MAD relaxed them, and then, with every mass set to 25 u, melted the middle of the stack at 5000 K, held it at 3200 K for 4.5 ps, cooled it to 1400 K in 9 ps and then to 100 K, and relaxed it. r²SCAN at 500 eV (PAW, Γ point, dipole correction) then relaxed it for up to 12 steps, towards 0.12 eV/Å. Atoms tagged 0 stayed where the potentials put them, and those tagged 2 moved as one body. The undoped stacks' and crystalline oxides' values were calculated beforehand in the DFT code, with the same PAW files. A threshold shift is the vacuum step of a blank, which is the same stack with a layer of HfO₂, less this stack's. In trials with Tc alone, no chain of bonds joined the silica to the hafnia in 8 of 11 cells. The shift of such a cell is that of two separate faces with the oxide between them, and not of a bonded gate stack.", "check_against_measurements": "This method missed its check: for six elements, differences between mean shifts were 0.32 V off, where 0.25 was allowed and predicting no change gives 0.44. That supports a large change's direction, and not its size. The other quantities are unchecked. No measured shift was compared for Tc. No measured shift was compared for Te.", "limits": "There is no silicon channel, gate metal or fixed charge, and the layer was put at the interface by hand. The potentials have no explicit long-range electrostatics. PET-MAD's energies favour large dipoles more than r²SCAN's do, so it probably exaggerates differences between layers. The slab's free faces can set its gap. The melt's height is fixed by an assumed volume for each oxide, which the added thickness mostly repeats.", "note": "This is one small glass. Its step scatters from glass to glass by 0.6 to 1.2 V, depending on the layer, so only the mean of many is a prediction. A state's shares are as the DFT code divides it among the atoms, and another division would give other shares.", "zero_of_the_shifts": "The blank only adds HfO₂ to HfO₂, which should shift nothing, yet its vacuum step lies 0.26 ± 0.05 V from that of the stack with no layer, for an unknown cause. So the zero of these shifts is unsure by about that much, and those from the blank were mostly more negative than the measured ones.", "r2SCAN": {"vacuum_step_hafnia_less_silica_eV": -0.698, "slab_gap_eV": 1.156, "highest_filled_state_shares": {"Si": 0.0, "O": 0.95, "Hf": 0.05, "Te": 0.0, "Tc": 0.0}, "lowest_empty_state_shares": {"Si": 0.0, "O": 0.49, "Hf": 0.03, "Te": 0.0, "Tc": 0.48}, "threshold_shift_V": -0.55, "largest_force_left_eV_per_angstrom": 0.191, "dopants": {"Tc": {"effective_coordination_number": 3.94, "oxygen_bond_angstrom": 1.721, "share_of_its_oxygens_on_Si": 0.04, "share_of_its_oxygens_on_Hf": 0.5}, "Te": {"effective_coordination_number": 3.46, "oxygen_bond_angstrom": 1.92, "share_of_its_oxygens_on_Si": 0.5, "share_of_its_oxygens_on_Hf": 0.33}}, "Si_O_Si_bridges": 46, "oxygens_on_one_Si": 4, "O_O_bonds": 0}, "structure_from_the_learned_potentials": {"cell_angstrom": [10.5, 10.5, 32.0], "elements": "Si O O O O O O Si O Si O O Si O Si Si O O O O O O O Si O Si Si Si O Si O O Si O Si O O O Si Si O O O O O O Si Si O O O O O O Si Si O O O O O Si Si O O O O Si O Si O Si Hf O O Hf O O Hf Hf Hf O O Hf O O Hf O O O O O O Hf Hf O O Hf O O O O O O O O Hf O O Hf O O Hf Hf O O Hf O O O O O O Hf O Hf O O O Hf O O O Hf Hf Hf Hf O O O O O Hf Hf Te O Tc O O Tc O O O O Tc O Tc O O O O O O Tc O O O O Tc O Te O O O O O O", "tags": "111010101010111010011001010101100011111010010110000111001101001101000001211112221112221121212212111211121112221221221211222121111212212121212222111111111111111111111111111111111", "positions_angstrom": [[8.299, 3.321, 11.852], [2.707, 10.471, 11.092], [2.261, 5.656, 11.722], [4.388, 4.452, 6.293], [2.776, 8.13, 11.985], [7.135, 4.186, 6.226], [1.823, 2.23, 11.974], [8.097, 5.47, 6.602], [6.981, 2.484, 12.285], [2.338, 1.19, 6.038], [6.3, 1.263, 10.051], [5.652, 2.505, 7.671], [5.634, 7.307, 9.845], [6.999, 6.458, 10.125], [0.751, 5.64, 12.281], [0.326, 8.301, 8.663], [8.317, 8.614, 12.008], [5.387, 7.601, 8.271], [7.51, 8.94, 7.204], [6.501, 10.462, 12.424], [4.476, 6.324, 12.895], [2.685, 3.723, 8.006], [7.8, 0.941, 7.795], [0.503, 2.777, 11.159], [9.202, 10.196, 5.649], [6.069, 1.325, 11.674], [0.176, 9.542, 5.98], [3.469, 6.694, 11.716], [9.549, 5.746, 5.901], [3.121, 1.498, 11.309], [10.271, 6.831, 11.794], [5.148, 8.707, 6.009], [6.307, 1.23, 8.442], [0.181, 9.492, 7.595], [1.874, 9.128, 11.093], [4.734, 6.73, 15.451], [9.562, 8.26, 9.682], [4.257, 6.603, 10.318], [7.377, 5.089, 9.345], [5.132, 10.328, 6.265], [8.629, 4.334, 13.049], [1.743, 5.409, 6.065], [5.978, 4.854, 8.507], [0.265, 4.32, 11.539], [0.517, 6.892, 7.872], [3.434, 2.052, 9.813], [5.549, 6.703, 14.012], [0.481, 6.482, 6.298], [0.49, 7.967, 5.513], [2.345, 2.781, 5.58], [3.814, 0.568, 5.72], [5.873, 8.563, 10.856], [1.65, 8.55, 9.588], [9.516, 2.226, 11.53], [2.765, 4.144, 6.435], [6.256, 7.944, 6.94], [7.896, 4.012, 10.409], [6.268, 8.065, 13.531], [8.501, 5.274, 8.177], [4.52, 1.631, 12.082], [6.557, 0.323, 5.603], [7.849, 10.387, 6.533], [6.734, 8.896, 12.199], [0.377, 9.324, 11.724], [1.267, 0.123, 5.408], [0.878, 2.531, 9.595], [5.297, 0.058, 7.891], [2.272, 2.344, 8.751], [1.971, 1.234, 7.621], [5.749, 4.013, 7.117], [7.004, 6.656, 6.322], [9.7, 8.26, 11.3], [10.015, 2.195, 26.157], [4.57, 0.042, 23.021], [1.92, 7.478, 22.906], [3.807, 7.002, 20.027], [8.1, 1.397, 20.443], [3.617, 3.944, 26.583], [2.175, 7.442, 25.062], [4.766, 5.692, 26.15], [1.632, 5.642, 22.121], [9.148, 6.547, 19.366], [3.095, 1.761, 21.049], [10.014, 5.694, 26.165], [6.015, 5.693, 24.565], [6.057, 0.442, 26.531], [0.493, 7.216, 18.665], [2.616, 9.372, 21.091], [8.866, 7.445, 26.592], [10.439, 1.268, 18.993], [8.869, 0.451, 26.591], [9.937, 3.967, 18.249], [8.867, 3.943, 26.587], [4.764, 9.19, 26.155], [9.276, 10.256, 20.14], [0.765, 9.187, 24.58], [6.984, 7.984, 18.15], [6.25, 9.619, 18.857], [5.047, 7.765, 21.628], [0.808, 3.946, 26.53], [7.47, 9.174, 20.572], [6.49, 5.382, 14.126], [10.166, 5.693, 21.971], [3.293, 9.191, 24.768], [9.812, 8.568, 21.603], [5.186, 10.392, 20.695], [0.968, 9.249, 22.463], [8.544, 2.195, 24.768], [0.809, 0.444, 26.53], [7.43, 7.444, 25.058], [7.561, 1.166, 15.63], [3.617, 7.442, 26.582], [10.016, 9.194, 26.167], [5.811, 5.768, 22.366], [8.544, 9.196, 24.781], [3.289, 5.693, 24.766], [0.825, 2.236, 22.385], [0.772, 2.193, 24.574], [9.52, 2.818, 22.412], [8.9, 9.221, 15.568], [0.763, 5.697, 24.578], [3.296, 2.191, 24.773], [6.058, 3.949, 26.53], [8.773, 6.83, 21.349], [3.618, 0.44, 26.586], [6.272, 9.213, 22.334], [4.486, 8.72, 19.125], [6.996, 4.103, 22.879], [0.213, 6.781, 16.66], [7.432, 0.445, 25.063], [7.04, 5.868, 20.768], [8.542, 5.695, 24.777], [6.057, 7.439, 26.526], [7.073, 6.103, 18.584], [7.428, 3.946, 25.058], [7.665, 2.241, 22.174], [4.764, 2.192, 26.162], [0.112, 0.441, 21.497], [6.018, 2.199, 24.579], [7.305, 7.427, 22.882], [0.808, 7.445, 26.54], [6.018, 9.188, 24.573], [2.179, 3.942, 25.057], [2.181, 0.441, 25.059], [0.012, 7.325, 14.896], [10.453, 9.001, 18.981], [5.716, 2.747, 19.334], [2.51, 7.776, 18.334], [2.649, 0.127, 18.03], [3.928, 5.116, 15.985], [5.794, 2.609, 21.068], [8.188, 10.429, 18.101], [1.728, 6.384, 20.199], [1.887, 2.857, 17.861], [8.719, 0.217, 16.397], [5.078, 6.067, 18.913], [3.653, 0.257, 21.561], [5.792, 1.236, 18.474], [1.029, 3.362, 20.524], [5.066, 4.011, 16.554], [1.972, 3.845, 22.942], [8.783, 6.608, 14.606], [3.924, 5.536, 21.643], [3.371, 9.23, 17.455], [2.027, 0.484, 22.984], [6.932, 3.833, 18.79], [7.48, 5.568, 16.708], [4.215, 3.409, 19.057], [0.561, 2.87, 18.883], [2.623, 8.836, 15.978], [8.076, 4.823, 15.014], [0.789, 5.787, 13.937], [10.182, 1.043, 16.336], [7.366, 0.395, 22.934], [2.734, 5.405, 17.136], [3.207, 4.43, 14.642], [5.011, 9.663, 16.968]]}, "structure_after_r2SCAN": {"cell_angstrom": [10.5, 10.5, 32.0], "elements": "Si O O O O O O Si O Si O O Si O Si Si O O O O O O O Si O Si Si Si O Si O O Si O Si O O O Si Si O O O O O O Si Si O O O O O O Si Si O O O O O Si Si O O O O Si O Si O Si Hf O O Hf O O Hf Hf Hf O O Hf O O Hf O O O O O O Hf Hf O O Hf O O O O O O O O Hf O O Hf O O Hf Hf O O Hf O O O O O O Hf O Hf O O O Hf O O O Hf Hf Hf Hf O O O O O Hf Hf Te O Tc O O Tc O O O O Tc O Tc O O O O O O Tc O O O O Tc O Te O O O O O O", "tags": "111010101010111010011001010101100011111010010110000111001101001101000001211112221112221121212212111211121112221221221211222121111212212121212222111111111111111111111111111111111", "positions_angstrom": [[8.291, 3.283, 11.771], [2.693, 10.458, 11.138], [2.247, 5.609, 11.571], [4.388, 4.452, 6.293], [2.741, 8.082, 11.972], [7.135, 4.186, 6.226], [1.801, 2.237, 11.954], [8.097, 5.47, 6.602], [6.984, 2.475, 12.28], [2.338, 1.19, 6.038], [6.293, 1.26, 10.05], [5.652, 2.505, 7.671], [5.646, 7.292, 9.836], [7.003, 6.43, 10.134], [0.739, 5.578, 12.132], [0.326, 8.301, 8.663], [8.304, 8.586, 11.996], [5.387, 7.601, 8.271], [7.51, 8.94, 7.204], [6.495, 10.452, 12.399], [4.415, 6.282, 12.876], [2.685, 3.723, 8.006], [7.8, 0.941, 7.795], [0.484, 2.734, 11.107], [9.202, 10.196, 5.649], [6.058, 1.32, 11.671], [0.176, 9.542, 5.98], [3.444, 6.653, 11.668], [9.549, 5.746, 5.901], [3.107, 1.491, 11.318], [10.273, 6.809, 11.716], [5.148, 8.707, 6.009], [6.307, 1.23, 8.442], [0.181, 9.492, 7.595], [1.859, 9.115, 11.102], [4.774, 6.664, 15.414], [9.544, 8.276, 9.656], [4.273, 6.588, 10.298], [7.375, 5.073, 9.333], [5.132, 10.328, 6.265], [8.65, 4.386, 12.87], [1.743, 5.409, 6.065], [5.978, 4.854, 8.507], [0.228, 4.3, 11.341], [0.517, 6.892, 7.872], [3.421, 2.034, 9.819], [5.541, 6.664, 13.944], [0.481, 6.482, 6.298], [0.49, 7.967, 5.513], [2.345, 2.781, 5.58], [3.814, 0.568, 5.72], [5.879, 8.561, 10.824], [1.644, 8.557, 9.589], [9.509, 2.18, 11.513], [2.765, 4.144, 6.435], [6.256, 7.944, 6.94], [7.872, 3.923, 10.322], [6.22, 8.053, 13.483], [8.501, 5.274, 8.177], [4.511, 1.629, 12.082], [6.557, 0.323, 5.603], [7.849, 10.387, 6.533], [6.723, 8.887, 12.174], [0.358, 9.301, 11.724], [1.267, 0.123, 5.408], [0.858, 2.458, 9.557], [5.297, 0.058, 7.891], [2.272, 2.344, 8.751], [1.971, 1.234, 7.621], [5.749, 4.013, 7.117], [7.004, 6.656, 6.322], [9.682, 8.249, 11.272], [10.114, 2.27, 25.81], [4.662, 0.096, 22.621], [2.029, 7.577, 22.571], [3.915, 7.072, 19.669], [8.241, 1.5, 20.109], [3.716, 4.019, 26.236], [2.273, 7.518, 24.715], [4.864, 5.767, 25.802], [1.764, 5.735, 21.806], [9.248, 6.613, 19.064], [3.068, 1.827, 20.76], [10.112, 5.769, 25.818], [6.114, 5.768, 24.218], [6.156, 0.517, 26.184], [0.597, 7.277, 18.366], [2.664, 9.442, 20.706], [8.964, 7.521, 26.245], [10.504, 1.292, 18.584], [8.967, 0.526, 26.244], [10.091, 4.0, 17.798], [8.965, 4.018, 26.24], [4.863, 9.265, 25.808], [9.362, 10.341, 19.804], [0.863, 9.263, 24.233], [7.11, 8.071, 17.763], [6.348, 9.694, 18.425], [5.128, 7.88, 21.268], [0.907, 4.021, 26.183], [7.476, 9.332, 20.203], [6.529, 5.38, 13.975], [10.301, 5.736, 21.63], [3.391, 9.266, 24.421], [9.85, 8.634, 21.278], [5.101, 10.553, 20.174], [1.029, 9.31, 22.124], [8.643, 2.271, 24.421], [0.907, 0.52, 26.183], [7.529, 7.52, 24.711], [7.51, 0.736, 15.132], [3.716, 7.518, 26.235], [10.114, 9.269, 25.82], [5.908, 5.841, 22.045], [8.642, 9.272, 24.434], [3.388, 5.768, 24.419], [0.974, 2.298, 22.023], [0.87, 2.268, 24.227], [9.671, 2.882, 22.052], [9.353, 9.169, 15.41], [0.862, 5.772, 24.231], [3.394, 2.267, 24.426], [6.157, 4.024, 26.183], [8.896, 6.854, 21.04], [3.716, 0.516, 26.239], [6.385, 9.264, 22.001], [4.607, 8.774, 18.744], [7.113, 4.186, 22.513], [0.383, 6.731, 16.396], [7.53, 0.521, 24.716], [7.119, 5.983, 20.455], [8.641, 5.771, 24.43], [6.156, 7.514, 26.179], [7.184, 6.199, 18.293], [7.527, 4.021, 24.711], [7.814, 2.316, 21.845], [4.862, 2.268, 25.815], [0.209, 0.495, 21.151], [6.116, 2.274, 24.232], [7.401, 7.514, 22.543], [0.906, 7.52, 26.193], [6.117, 9.264, 24.226], [2.278, 4.017, 24.71], [2.279, 0.517, 24.712], [0.129, 7.265, 14.652], [10.544, 9.056, 18.658], [5.808, 2.825, 19.064], [2.617, 7.834, 17.957], [2.713, 0.14, 17.694], [3.994, 5.05, 15.99], [5.897, 2.562, 20.785], [8.294, 10.517, 17.722], [1.836, 6.499, 19.893], [2.016, 2.796, 17.468], [8.828, 0.195, 16.018], [5.177, 6.141, 18.538], [3.71, 0.309, 21.185], [5.948, 1.361, 18.132], [1.103, 3.377, 20.1], [5.155, 3.909, 16.431], [2.077, 3.923, 22.586], [8.872, 6.602, 14.452], [4.034, 5.629, 21.295], [3.451, 9.277, 17.07], [2.123, 0.516, 22.648], [7.022, 3.956, 18.623], [7.525, 5.57, 16.471], [4.287, 3.467, 18.873], [0.671, 2.878, 18.461], [2.701, 8.921, 15.588], [8.142, 4.832, 14.814], [0.795, 5.644, 13.779], [10.064, 1.325, 15.866], [7.469, 0.456, 22.578], [2.846, 5.32, 17.193], [3.204, 4.42, 14.66], [5.083, 9.784, 16.604]]}, "run_times": ["melt and quench of 2 cells with the learned potential PET-MAD, 64 runs (177 atoms): 2,347 to 5,969 s each on 4 vCPUs (AMD EPYC, Intel Xeon).", "r²SCAN relaxation, 125 runs (177 atoms): 145 to 1,381 s each on 16 vCPUs (AMD EPYC, Intel Xeon).", "HSE06 single point, 3 runs (177 atoms): 746 to 1,164 s each on 16 vCPUs (AMD EPYC)."]}